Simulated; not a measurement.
{"property": "core-level binding energies and their shifts (XPS)", "surface": "bare Cu(111)", "species": "glycol (ethylene glycol), adsorbed whole. 1 of its O is bonded to 1 Cu of the surface.", "structure_from": "r²SCAN+rVV10 in our DFT code relaxed it, after a search with a learned potential. It's the lowest structure found in which the adsorbate stays whole, and its reactions, which may lead lower, weren't searched for. In that functional it lies at -0.81 eV from the clean slab and the free adsorbate.", "series": ["Core levels after adsorption of glycol on the metals, nitrides and oxides that meet in selective deposition, changing the surface"], "slab": "The slab was cut from the bulk crystal, with 4 atomic layers. The lowest 2 are held at the bulk's places. Here its cell has 64 Cu, 2 O, 2 C and 6 H in all, on 0.88 nm², which makes 1.14 of the added species per nm².", "definition": "A binding energy is the energy that takes one electron out of that atom's core shell, with the other electrons relaxed and the nuclei held, as in the main line of an X-ray photoelectron spectrum (XPS). It counts from the Fermi level. For a shift from a gas, the clean face's work function is added. A shift is this line less the other, so that a positive one is a higher binding energy. Its initial-state part is the change in the depth of the shell's Kohn–Sham level without a hole, and its final-state part is the rest, which is negative where the hole is better screened. Satellites, multiplets and vibrations are left out.", "method": "Plane-wave PAW DFT in VASP 6.6.1, in r²SCAN, RPBE and PBEsol, all on that one structure, with a cutoff of 450 eV, real-space projectors, Gaussian smearing of 0.15 eV, a shifted 4×4 mesh, and the Coulomb kernel cut off across the vacuum. The PAW files are Cu, O, C and H. Each energy is the difference of two self-consistent total energies, with and without the hole (ΔSCF). The hole is spherical and has no spin, and the rest of the core is frozen. The runs have no spin. The electron goes to the Fermi level. Our own classical correction, for a charge and its mirror image with the calculated dipole, takes out the repulsion of the hole's periodic images. Charges are Bader's, from critic2, and count the hole's own. They're only a rough guide to a shift, since a hole makes its atom's basin swell, and the border between two atoms of one element moves easily. So a species' gain of Bader electrons overstates what the hole draws from the slab, most of all where its atom is bonded to the surface. A bond here is a distance within about 0.4 Å of the sum of two covalent radii.", "scale": "The calculation gives only differences, so each functional is made to match one measured line of each element, which no shift depends on: O 1s at 539.9 eV in H2O gas (as given by Ozaki et al., 2016); C 1s at 290.84 eV in CH4 gas (as given by Wang and Chong, 2025); Cu 2p3/2 at 932.7 eV from the Fermi level in copper (as given by the X-Ray Data Booklet).", "known_errors": "Our lab check was on faces of metals, clean and with atoms or small molecules. r²SCAN missed 19 measured shifts of the substrate's own top atoms by 0.07 eV on average, or 20% of their mean size (RPBE by 0.06 eV and PBEsol by 0.06 eV), and by 0.1 at most, and had the right sign in 15 of the 15 of 0.2 eV or more. It missed 34 binding energies by 0.20 eV on average, or 0.05% (RPBE by 0.26 eV and PBEsol by 0.27 eV), and by 0.7 at most. In a change of those from one species or surface to another it missed by 0.29 eV, or 23% of the changes' mean size. That met our own marks. On the molecules by which we chose the PAW files, r²SCAN's shifts differed on average from those of all-electron PySCF, whose whole core relaxes, by 0.03 eV for O (2%; 8 molecules; 0.05 eV in the final-state part alone), 0.05 eV for C (1%; 10 molecules; 0.03 eV in the final-state part alone) and 0.09 eV for Cu (16%; 3 molecules; 0.10 eV in the final-state part alone). In tests on Al, Cu or Ru, a line moved by 0.02 eV on average and 0.07 at most with the holes twice as far apart, at the same coverage (6 holes, in PBEsol); by 0.01 eV on average and 0.02 at most with a finer k-mesh (6 holes, in PBEsol); by 0.04 eV on average and 0.14 at most with a cutoff of 600 eV and exact projectors (6 holes, in r²SCAN). At the top of a tall species the holes' distance moved one by 0.11 eV. No thicker slab of a metal was tested. No shift of a surface species from a free molecule was checked against measurements, and such a one also has the error of the face's vacuum level. The lines are for this coverage, and include the field of the species in the other cells. In three PBEsol tests outside metals, a quarter of the coverage moved a line by 0.14 to 0.37 eV, or 14 to 27% of the species' change to the vacuum level. A line also depends on its structure: bonds 0.02 Å shorter moved one molecule's Hf 4f by 0.22 eV.", "substrate": {"about": "Its own lines are of a hole in a supercell of 64 atoms of the bulk crystal, at the slab's calculated lattice. The scales' crystals have lattices of their own, so even a pure metal's line can differ a little from the one that sets its scale.", "binding_energy_eV": {"Cu 2p3/2": {"r²SCAN": 932.8, "RPBE": 932.81, "PBEsol": 932.81}}, "clean_face's_work_function_eV": {"r²SCAN": 4.85, "RPBE": 4.61, "PBEsol": 4.92}, "work_function_with_the_species_in_r²SCAN_eV": 4.29}, "lines": [{"line": "O 1s", "atom": "O1", "which_is": "O in glycol, bonded to H and C, and to Cu of the surface", "atoms_like_it_with_itself": 1, "bond_lengths_ang": {"H": [0.97], "C": [1.44], "surface Cu": [2.14]}, "height_over_the_clean_face's_outermost_heavy_atom_ang": 2.2, "binding_energy_eV": {"r²SCAN": 532.87, "RPBE": 532.85, "PBEsol": 532.82}, "shifts": [{"from": "free glycol's O bonded to H and C (the one at 538.63 eV in r²SCAN, 1.42 Å from its heavy neighbour)", "eV": {"r²SCAN": -0.91, "RPBE": -1.12, "PBEsol": -0.95}, "initial-state_part_in_r²SCAN_eV": 2.06, "final-state_part_in_r²SCAN_eV": -2.97}], "in_r²SCAN": {"bader_charge_without_and_with_the_hole_e": [-1.2, -0.85], "species'_gain_of_bader_electrons_with_the_hole": 0.36, "correction_for_the_hole's_images_already_included_eV": -0.06}}, {"line": "C 1s", "atom": "C2", "which_is": "C in glycol, bonded to 2 H, O and C", "atoms_like_it_with_itself": 2, "bond_lengths_ang": {"H": [1.1, 1.1], "O": [1.42]}, "height_over_the_clean_face's_outermost_heavy_atom_ang": 3.1, "binding_energy_eV": {"r²SCAN": 286.15, "RPBE": 286.13, "PBEsol": 286.04}, "shifts": [{"eV": {"RPBE": -1.69, "PBEsol": -1.56}, "initial-state_part_in_r²SCAN_eV": 0.91, "final-state_part_in_r²SCAN_eV": -2.42}], "in_r²SCAN": {"bader_charge_without_and_with_the_hole_e": [0.53, -0.56], "species'_gain_of_bader_electrons_with_the_hole": 0.37, "range_of_the_like_atoms'_initial-state_shifts_from_this_one_eV": [0.0, 0.1], "correction_for_the_hole's_images_already_included_eV": -0.13}}, {"line": "O 1s", "atom": "O3", "which_is": "O in glycol, bonded to H and C", "atoms_like_it_with_itself": 1, "bond_lengths_ang": {"H": [0.97], "C": [1.42]}, "height_over_the_clean_face's_outermost_heavy_atom_ang": 3.2, "binding_energy_eV": {"r²SCAN": 532.55, "RPBE": 532.55, "PBEsol": 532.5}, "shifts": [{"from": "free glycol's O bonded to H and C (the one at 539.17 eV in r²SCAN, 1.43 Å from its heavy neighbour)", "eV": {"r²SCAN": -1.77, "RPBE": -1.96, "PBEsol": -1.82}, "initial-state_part_in_r²SCAN_eV": 0.81, "final-state_part_in_r²SCAN_eV": -2.58}], "in_r²SCAN": {"bader_charge_without_and_with_the_hole_e": [-1.2, -0.78], "species'_gain_of_bader_electrons_with_the_hole": 0.44, "correction_for_the_hole's_images_already_included_eV": -0.11}}, {"line": "Cu 2p3/2", "atom": "Cu4", "which_is": "surface Cu bonded to 9 Cu, and to O of the species", "atoms_like_it_with_itself": 1, "bond_lengths_ang": {"Cu": "2.54 to 2.57", "species O": [2.14]}, "height_over_the_clean_face's_outermost_heavy_atom_ang": 0.1, "binding_energy_eV": {"r²SCAN": 932.42, "RPBE": 932.42, "PBEsol": 932.42}, "shifts": [{"from": "the substrate's own line", "eV": {"r²SCAN": -0.38, "RPBE": -0.39, "PBEsol": -0.39}, "initial-state_part_in_r²SCAN_eV": -0.38, "final-state_part_in_r²SCAN_eV": 0.0}], "in_r²SCAN": {"bader_charge_without_and_with_the_hole_e": [0.16, 0.66], "correction_for_the_hole's_images_already_included_eV": 0.0}}], "agreement_of_the_functionals": {"shifts_whose_sign_they_agree_on": 4, "shifts_whose_sign_they_disagree_on": 0, "their_mean_span": "0.15 eV, or 13% of the shifts' mean size"}, "clean_face's_top_atoms'_binding_energies_in_r²SCAN_eV": ["Cu bonded to 9 Cu, 0.0 Å deep: 932.48", "Cu bonded to 12 Cu, 2.0 Å deep: 932.77"], "structure": {"about": "In Å, with z along the outward normal. The atoms with lines are numbered, and the rest of the species and the slab's nearest atoms follow.", "cell_ang": [[10.07, 0.0, 0.0], [-5.035, 8.721, 0.0], [0.0, 0.0, 21.0]], "atoms": ["O1 0.00 0.00 0.00", "C2 1.25 -1.87 0.89", "O3 2.31 -0.93 0.97", "Cu4 -0.08 -0.21 -2.13", "C -0.05 -1.09 0.94", "H 0.87 0.41 0.15", "H -0.90 -1.72 0.65", "H -0.22 -0.68 1.93", "H 1.31 -2.44 -0.05", "H 1.30 -2.58 1.72", "H 2.96 -1.13 0.27", "Cu 1.19 -2.40 -2.27", "Cu -2.62 -0.21 -2.25", "Cu -1.36 -2.40 -2.26", "Cu -1.32 0.51 -4.24", "Cu 2.46 -0.20 -2.26", "Cu 1.19 2.00 -2.27", "Cu -1.35 2.00 -2.25", "Cu -0.07 -1.64 -4.25", "Cu 1.17 0.51 -4.25", "Cu 3.70 -2.38 -2.25", "Cu -2.60 4.16 -2.24", "Cu 4.95 -0.20 -2.23", "Cu -0.08 -4.56 -2.25"]}, "run_times": ["the ground state of a slab in VASP, in PBEsol and then RPBE and then r²SCAN (74 atoms): 1,505 s on 16 vCPUs (AMD EPYC).", "a core hole of a slab in VASP, in PBEsol and then RPBE and then r²SCAN, 4 runs (74 atoms): 1,328 to 2,636 s each on 16 vCPUs (AMD EPYC)."]}